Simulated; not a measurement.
{"material": "amorphous SnO₂", "defect": "Cl in place of O", "method": "These results are calculated by density functional theory, in the hybrid HSE06 unless a key names another functional. The film is modelled by 6 periodic cells, with no surface, which were chosen from 8 for a low energy and a wide gap. First the learned potential PET-MAD-S 1.6 quenched them from the melt at about 60 K/ps, with springs to keep hot anions from pairing. r²SCAN then aged each by keeping whichever of over 100 local disturbances lowered it, and r²SCAN+rVV10 relaxed it to zero stress. Plain r²SCAN then relaxed its atoms once more. Each site is a random O atom of a cell. The film only relaxes about the defect, and isn't melted or annealed with it, so an impurity that was there during growth may be bonded otherwise. Our plane-wave PAW DFT code relaxed each charge at fixed volume and spin, first in r²SCAN (500 eV) from distorted starts and from the neighbouring charges' structures, and then in HSE06 (450 eV) from the best of those, at the k-point (¼, ¼, ¼), with Γ too for the band edges. Spin–orbit coupling and zero-point motion are left out. Charged cells have Kumagai and Oba's correction, and vertical levels that of Gake et al., both in our own code, with the film's dielectric constants from perturbation theory in r²SCAN, at Γ in one to three of its cells.", "known_error": "In our tests, mostly on vacancies, H and main-group guests in oxides and nitrides, a site's thermodynamic level in HSE06 moved by 0.05 eV in VASP at the same structures (root mean square), by 0.2 in a cell four times as large, and by 0.2 with 60% more starts, which moved a mean of six sites by 0.1. Most hardly moved, and a few by 1 eV or more. Those starts moved HSE06's vertical levels by 0.4 eV, and formation energies in both HSE06 and r²SCAN by 0.2, apart from two sites in Si₃N₄. Where we compared them, HSE06's gaps of such cells lay from about 1.5 eV under measured ones (SiO₂ and AlN) to about 1 over (Nb₂O₅), so whether a level near an edge is in a real film's gap isn't settled.", "check_against_measurements": "In HSE06, eleven vertical levels in amorphous oxides were 0.9 eV from measured absorption, photoemission and detrapping energies (root mean square), which misses our bar of 0.6, though an absorption also has the attraction that these leave out. The error in a change was 1.2 eV, against 2.1 for predicting none. HSE06's thermodynamic levels in two silicate glasses failed against redox potentials in melts: under 80% of pairs were in order, and changes were worse than predicting none. A melt compensates each charge and these cells don't, and the errors follow the defect's charge, by about 1 eV for each unit.", "definitions": "A level is the Fermi level at which two relaxed charges are equal in energy, whatever barrier lies between them. A vertical level keeps the atoms of its first charge, and has no attraction between electron and hole. Each method's edges are its own highest filled and lowest empty levels of the same cell with nothing added. They can be tail states, and they and the film's own traps can lie on the miscoordinated atoms that a fast quench leaves. U is the level at which a charge gains an electron less that at which it loses one. It is given only at sites where every carrier is on or beside the defect, so its mean needn't be the difference of the mean levels. A carrier counts as spread if under about half of it lies in a sphere of 15 atoms' volume. So small a cell can't hold a shallow, hydrogen-like state. A state with no unpaired electron is spin-restricted. Each method has its own state of each charge, which is the lowest that it found, except that one with a spread carrier has to be 0.7 eV lower to count, and one with a carrier trapped elsewhere 0.5 eV. Charges that weren't tried can be lower, as the film itself can trap further carriers. A bond is any contact within 0.45 Å of the covalent radii's sum that no third atom bridges at over 80°. Formation energies have the Fermi level at the method's own valence edge, and exchange atoms with Cl₂ molecules and O₂ molecules. They leave out what the glass itself gained, where undoing the defect shows a gain. An atom's spin or share is that in its Voronoi cell.", "charges_tried": ["+1", "0", "−1"], "site": "5 of 6", "place_angstrom": [9.15, 0.39, 7.73], "bonds_of_the_O_that_was_there_in_r2scan": "Sn at 2.05, Sn at 2.06, Sn at 2.13 Å", "the_host_cells_atoms_by_number_of_bonds_in_r2scan": {"O": {"2": 4, "3": 64, "4": 2}, "Sn": {"5": 5, "6": 27, "7": 3}}, "structure_before_relaxing_made_from_the_r2scan_host": {"lattice_angstrom": [[10.999, 0.039, -0.393], [0.041, 11.011, -0.173], [-0.396, -0.174, 11.246]], "positions_angstrom": {"O1": [5.16, 1.58, 5.37], "O2": [10.56, 9.31, 7.0], "O3": [10.29, 1.19, 9.83], "O4": [6.79, 6.01, 6.12], "O5": [5.64, 6.59, 3.9], "O6": [10.06, 11.08, 2.39], "O7": [3.19, 2.37, 7.11], "O8": [4.18, -0.29, 0.01], "O9": [5.4, 4.5, 10.66], "O10": [1.7, 9.64, 9.45], "O11": [12.05, 3.11, 1.48], "O12": [3.47, 4.23, 0.75], "O13": [0.71, -0.47, 5.61], "O14": [5.01, 7.01, 1.04], "O15": [10.18, 3.04, 3.73], "O16": [3.31, -0.36, 6.26], "O17": [2.47, 1.65, 10.65], "O18": [0.28, 3.88, 10.77], "O19": [10.92, 8.22, 2.92], "O20": [6.05, 0.03, 3.62], "O21": [4.63, 1.61, 9.23], "O22": [2.58, 7.55, 3.49], "O23": [3.5, 5.84, 5.89], "O24": [7.61, 5.75, 9.21], "O25": [5.0, 4.12, 6.96], "O26": [7.13, 2.93, 7.79], "O27": [7.72, 1.89, 2.9], "O28": [1.8, 4.01, 5.3], "O29": [8.83, 4.14, 5.63], "O30": [1.65, 6.18, 11.36], "O31": [4.66, 9.42, 1.79], "O32": [8.1, 6.83, 0.45], "O33": [9.49, 3.71, 8.27], "O34": [7.95, 8.96, 8.23], "O35": [3.22, 4.44, 9.3], "O36": [4.24, 3.69, 3.84], "O37": [2.08, 5.08, 2.97], "O38": [7.77, 4.01, 1.56], "O39": [9.13, 8.02, 5.48], "O40": [1.6, 7.79, 5.93], "O41": [6.19, 11.22, 7.11], "O42": [0.93, 4.31, 7.7], "O43": [1.56, 1.57, 4.4], "O44": [6.83, 9.16, 5.61], "O45": [7.7, 10.98, 0.9], "O46": [7.83, 8.57, 2.98], "O47": [0.97, 6.83, 8.59], "O48": [8.4, 6.04, 3.49], "O49": [4.33, 9.01, 4.5], "O50": [-0.01, 5.86, 5.43], "O51": [10.19, 6.53, 10.22], "O52": [1.21, 0.37, 1.1], "O53": [1.89, 8.91, 0.87], "O54": [4.59, 9.71, 8.84], "O55": [9.59, 6.15, 7.47], "O56": [-0.06, 1.91, 6.45], "O57": [7.27, 0.79, 9.9], "O58": [8.19, 2.99, 10.65], "O59": [1.47, 0.69, 8.34], "O60": [5.68, 2.21, 1.03], "O61": [6.97, 8.93, -0.85], "O62": [1.99, 10.18, 3.09], "O63": [9.65, 8.79, 0.7], "O64": [3.67, 1.5, 2.64], "O65": [10.3, 5.55, 1.67], "O66": [3.43, 7.5, 10.03], "O67": [6.59, 3.73, 4.27], "O68": [8.82, 11.02, 4.71], "O69": [10.29, 9.07, 9.7], "Sn70": [8.4, 3.98, 3.48], "Sn71": [6.51, 10.19, 8.89], "Sn72": [2.29, 9.3, 4.84], "Sn73": [1.85, 6.11, 4.68], "Sn74": [5.34, 10.54, 5.31], "Sn75": [7.97, 4.87, 7.37], "Sn76": [5.09, 8.84, -0.18], "Sn77": [0.31, 9.62, 1.94], "Sn78": [-0.17, 5.15, 9.22], "Sn79": [7.42, 7.38, 4.67], "Sn80": [8.59, 1.99, 8.88], "Sn81": [2.4, 3.07, 3.42], "Sn82": [10.82, 3.91, 5.6], "Sn83": [-0.12, -0.47, 9.06], "Sn84": [3.07, -0.22, 1.71], "Sn85": [10.83, 7.4, 6.47], "Sn86": [3.59, 5.68, 10.91], "Sn87": [5.25, 4.98, 5.13], "Sn88": [5.58, 2.09, 3.35], "Sn89": [7.99, 10.62, 2.82], "Sn90": [7.33, 4.84, 11.03], "Sn91": [1.1, 7.9, 10.33], "Sn92": [2.93, 4.38, 7.31], "Sn93": [3.11, 0.05, 9.41], "Sn94": [8.58, 7.84, 10.12], "Sn95": [8.66, 9.8, 6.38], "Sn96": [4.52, 3.03, -0.44], "Sn97": [9.34, 7.26, 2.1], "Sn98": [-0.47, 0.97, 4.65], "Sn99": [4.43, 7.76, 2.85], "Sn100": [1.85, 1.08, 6.4], "Sn101": [1.06, 2.13, 0.14], "Sn102": [5.31, 2.14, 7.32], "Sn103": [7.63, 1.91, 0.76], "Sn104": [12.01, 5.13, 0.87], "Cl105": [9.15, 0.39, 7.73]}}, "gap_in_hse06_ev": 2.3, "gap_in_r2scan_ev": 1.23, "levels": [{"charges": "+1/0", "above_valence_edge_in_hse06_ev": null, "below_conduction_edge_in_hse06_ev": null, "notes_on_hse06": ["Here there is no value, as a carrier is spread over the cell at charge 0."]}, {"charges": "0/−1", "above_valence_edge_in_hse06_ev": null, "below_conduction_edge_in_hse06_ev": null, "notes_on_hse06": ["Here there is no value, as a carrier is spread over the cell at charge 0 and −1."]}], "states_in_hse06": [{"charge": "+1", "unpaired_electrons": 0, "lowest_of_the_charges_tried_at_fermi_levels": "throughout the gap", "formation_energy_in_hse06_ev": 0.41, "formation_energy_in_r2scan_ev": 1.2, "correction_included_in_hse06_ev": 0.22, "bonds_of_the_added_Cl": "Sn at 2.36, Sn at 2.45 Å", "unpaired_electrons_tried_in_either_method": [0], "starts": {"HSE06": 1, "r²SCAN": 6}, "largest_force_ev_per_angstrom": 0.035, "relaxed_positions_of_atoms_that_moved_over_0.15_angstrom": {"O3": [10.27, 1.15, 9.67], "O24": [7.64, 5.86, 9.33], "O26": [6.99, 3.13, 8.01], "O33": [9.42, 3.82, 8.38], "O34": [8.01, 9.23, 8.14], "O38": [7.65, 4.06, 1.66], "O41": [6.03, 11.23, 7.13], "O58": [8.23, 3.04, 10.87], "O68": [8.92, 10.86, 4.57], "Sn80": [8.5, 2.2, 9.09], "Sn83": [0.0, -0.57, 9.12], "Sn95": [8.61, 9.69, 6.25], "Cl105": [8.82, 1.04, 7.06]}}, {"charge": "0", "unpaired_electrons": 1, "carriers": "some spread over the cell", "bonds_of_the_added_Cl": "Sn at 2.37, Sn at 2.46 Å", "atoms_with_most_spin": [{"atom": "Sn94", "spin": 0.08, "from_the_added_atom_angstrom": 5.5, "bonds": "O at 2.07, O at 2.08, O at 2.13, O at 2.18, O at 2.21, O at 2.31 Å"}], "unpaired_electrons_tried_in_either_method": [1], "starts": {"HSE06": 3, "r²SCAN": 8}, "largest_force_ev_per_angstrom": 0.013, "relaxed_positions_of_atoms_that_moved_over_0.15_angstrom": {"O3": [10.26, 1.14, 9.64], "O26": [6.98, 3.14, 8.03], "O33": [9.43, 3.81, 8.36], "O34": [8.05, 9.29, 8.12], "O38": [7.66, 4.05, 1.66], "O41": [6.0, 11.24, 7.13], "O58": [8.27, 3.04, 10.87], "O68": [8.94, 10.86, 4.55], "Sn80": [8.5, 2.19, 9.08], "Sn83": [0.02, -0.59, 9.13], "Sn95": [8.63, 9.72, 6.24], "Cl105": [8.74, 1.1, 6.99]}}, {"charge": "−1", "unpaired_electrons": 0, "carriers": "some spread over the cell", "bonds_of_the_added_Cl": "Sn at 2.38, Sn at 2.48 Å", "other_minima": [{"uncorrected_energy_over_this_in_hse06_ev": 0.54, "unpaired_electrons": 2}], "unpaired_electrons_tried_in_either_method": [0, 2], "starts": {"HSE06": 2, "r²SCAN": 17}, "largest_force_ev_per_angstrom": 0.035, "relaxed_positions_of_atoms_that_moved_over_0.15_angstrom": {"O3": [10.25, 1.12, 9.64], "O26": [6.97, 3.15, 8.05], "O34": [8.1, 9.36, 8.12], "O38": [7.65, 4.04, 1.66], "O41": [5.99, 11.24, 7.14], "O51": [10.23, 6.37, 10.35], "O58": [8.3, 3.03, 10.87], "O68": [8.96, 10.86, 4.53], "O69": [10.4, 8.89, 9.68], "Sn80": [8.5, 2.19, 9.07], "Sn83": [0.03, -0.61, 9.15], "Sn91": [1.25, 7.83, 10.37], "Sn94": [8.63, 7.71, 10.21], "Sn95": [8.64, 9.75, 6.23], "Cl105": [8.69, 1.15, 6.94]}}]}